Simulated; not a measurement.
{"formula": "InBO3", "space_group": "R-3c", "property": "Seebeck coefficient against doping and temperature", "of": {"carriers": "holes"}, "method": {"name": "Boltzmann equation at a constant relaxation time, on r²SCAN's bands with spin–orbit coupling", "program": "The DFT code and BoltzTraP2 26.3.1"}, "notes": ["BoltzTraP2 interpolated the bands from 233 k-points that symmetry leaves distinct, and misses further points near the edges by about 1 meV.", "Each mass is that of one parabolic band with as many holes and the same conductivity or Seebeck coefficient.", "The values without an axis are for grains of all orientations side by side.", "While one sign of carrier conducts, the coefficient depends on how the relaxation time changes with energy, and not on its length. The second set of values has scattering in proportion to the density of states, which in doped crystals missed measurements by more, nearly always falling short, and sometimes had the wrong sign.", "Doping only moves the Fermi level in the static crystal's bands, which is crude at 10²¹ per cm³. Phonon drag and polarons are left out, and whether the crystal can be so doped or so heated isn't calculated.", "The remaining notes are on the crystal's structure and ground state.", "The gap in r²SCAN is typically 20 to 30% too narrow, by our tests."], "caution": "Some of these results are doubtful; see the notes after them.", "structure": {"cell": {"a": 4.841, "c": 15.511}, "sites": [["In", "6b", 0, 0, 0], ["B", "6a", 0, 0, 0.25], ["O", "18e", 0.2844, 0, 0.25]], "relaxed_in": "r²SCAN", "starting_structure": "a measured one from the Crystallography Open Database"}, "values": {"net_doping_per_cm3": [1e+18, 1e+19, 1e+20, 1e+21], "seebeck_coefficient_microvolt_per_K": {"300 K": [737, 539, 343, 161], "600 K": [811, 613, 415, 219], "900 K": [844, 645, 447, 249]}, "seebeck_coefficient_with_scattering_by_density_of_states_microvolt_per_K": {"300 K": [676, 478, 284, 124], "600 K": [783, 585, 388, 202], "900 K": [829, 631, 433, 238]}, "seebeck_coefficient_by_axis_microvolt_per_K": {"a": {"300 K": [739, 541, 344, 162], "600 K": [812, 614, 416, 220], "900 K": [844, 646, 447, 249]}, "c": {"300 K": [728, 530, 334, 154], "600 K": [806, 608, 410, 215], "900 K": [842, 644, 445, 248]}}, "conductivity_over_relaxation_time_1e18_per_ohm_m_s": {"300 K": [0.016, 0.16, 1.6, 15], "600 K": [0.014, 0.14, 1.4, 14], "900 K": [0.013, 0.13, 1.3, 13]}, "conductivity_over_relaxation_time_by_axis_1e18_per_ohm_m_s": {"a": {"300 K": [0.021, 0.21, 2.1, 20], "600 K": [0.019, 0.19, 1.9, 18], "900 K": [0.017, 0.17, 1.7, 17]}, "c": {"300 K": [0.0071, 0.07, 0.7, 6.4], "600 K": [0.006, 0.06, 0.59, 5.7], "900 K": [0.0053, 0.053, 0.53, 5.1]}}, "fermi_level_below_the_valence_band_top_eV": {"300 K": [-0.16, -0.1, -0.03, 0.04], "600 K": [-0.37, -0.25, -0.13, 0.0], "900 K": [-0.6, -0.42, -0.24, -0.05]}, "conductivity_mass_in_electron_masses": {"300 K": [1.7, 1.7, 1.8, 1.8], "600 K": [1.9, 1.9, 2.0, 2.0], "900 K": [2.1, 2.1, 2.1, 2.2]}, "seebeck_mass_in_electron_masses": {"300 K": [6.6, 6.6, 6.6, 6.8], "600 K": [5.9, 5.9, 5.8, 5.6], "900 K": [5.0, 5.0, 5.0, 4.8]}, "highest_power_factor_over_relaxation_time_1e10_W_per_m_K2_s": {"300 K": 40, "600 K": 67, "900 K": 79}, "doping_at_that_power_factor_per_cm3": {"300 K": 1e+21, "600 K": 1e+21, "900 K": 1e+21}, "seebeck_coefficient_at_that_power_factor_microvolt_per_K": {"300 K": 161, "600 K": 219, "900 K": 249}, "gap_of_these_bands_eV": 3.58}, "ground_state": {"method": "r²SCAN", "program": "dft", "energy_above_hull_meV_per_atom": 0, "magnetic_order": "none"}, "notes_on_the_results": {"notes": ["The bands have a gap of 3.58 eV, against a gap of 3.58 eV without spin–orbit coupling.", "Within 0.3 eV of their top, the valence bands have maxima at the zone-boundary point k = (0, 0.5, 1) (3 valleys). Here k is in the reciprocal axes of the conventional cell. Valleys with a barrier of under 15 meV between them count as one.", "The highest power factor is sought among the dopings of 10¹⁷ to 10²¹ per cm³ that give the coefficient the carriers' own sign, and leave the Fermi level within 0.5 eV of the gap. At 300, 600 and 900 K it is still rising at one of those limits."], "on_the_method": {"known_error": "In our only tests with gaps over 1 eV in r²SCAN, on three oxides and TiCoSb, whose gaps reach 2.2 eV, it fell short of all 14 measured coefficients, typically by a third."}}, "run_times": {"this_property": ["r²SCAN+SOC single point with band energies, 3 runs (10 atoms, 108 k-points): from 10 s (bands at 49 k-points) to 52 s (bands at 186 k-points) on 4 vCPUs, summing to 76 s.", "BoltzTraP2, band interpolation and Boltzmann transport (10 atoms, 6 bands, 233 irreducible k-points): 7 s on 4 vCPUs (AMD EPYC).", "BoltzTraP2, band interpolation and search for valleys (10 atoms, 6 bands, 233 irreducible k-points): 3 s on 4 vCPUs (Intel Xeon).", "Together these used 5.7 vCPU-minutes."]}}